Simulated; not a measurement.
{"formula": "NpPN", "space_group": "Cmcm", "property": "Bader charges", "method": {"name": "r²SCAN, with Bader's analysis of the density", "program": "our DFT code", "known_error": "In our tests on over 100 crystals, our DFT code's and VASP's mean charges of an element differed by 0.01 e in the median, and by about 0.3 e at most, in perchlorates, where our DFT code's match a calculation with all the electrons."}, "notes": ["A Bader charge is not an oxidation state: in a salt it's usually smaller, and in an alloy it also counts how the atoms share the space.", "Our own script averages the atoms' charges, and gives any maximum of the density on a bond between two like atoms of a non-metal or metalloid to those atoms.", "Electrons between the atoms, as in an electride, count as an atom's unless the density has a maximum there.", "The values leave out spin–orbit coupling.", "The remaining notes are on the crystal's structure and ground state.", "A partly filled 5f shell has several states in r²SCAN, and a calculation can end in one that is up to 0.1 eV per atom above the lowest, with another gap and another ranking of the magnetic orders. In our tests, r²SCAN's volumes for metals with moments on uranium, plutonium or americium ran from 6% too small to 15% too large.", "The ground state's moments on neptunium are the spins alone, without the orbital moments that spin–orbit coupling brings. The real moments on neptunium, and their order, may be quite different, and in many such metals they vanish.", "DFT can miss strong correlation in the 5f bands of neptunium, so the real states at the Fermi level may be quite different.", "r²SCAN can give a metal moments that are too large, or that the real one lacks, and can choose the wrong order."], "caution": "The crystal's structure or ground state is in some doubt; see the notes after the results.", "values": {"mean_charges_e": {"Np": 2.04, "P": -0.62, "N": -1.42}, "mean_basin_volumes_Å3": {"Np": 17.1, "P": 19.6, "N": 11.1}}, "structure": {"cell": {"a": 3.849, "b": 12.879, "c": 3.864}, "sites": [["Np", "4c", 0, 0.1592, 0.25], ["P", "4c", 0, 0.4571, 0.25], ["N", "4c", 0, 0.7472, 0.25]], "relaxed_in": "r²SCAN", "starting_structure": "a calculated one from the Alexandria database"}, "ground_state": {"method": "r²SCAN", "program": "our DFT code", "energy_above_hull_meV_per_atom": 123, "magnetic_order": "antiferromagnetic"}, "notes_on_the_results": {"notes": ["The remaining notes are on the crystal's structure and ground state.", "Against the structure on which the magnetic orders were first compared, the lowest one's relaxation strains the crystal by up to 2.7% and shifts atoms by up to 0.06 Å."]}, "run_times": {"this_property": ["Our DFT code, r²SCAN single point with Bader charges (12 atoms, 480 k-points, spin-polarised): 38 s on 16 vCPUs (Intel Xeon)."]}}